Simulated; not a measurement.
{"material": "amorphous Zn₅₈Sn₄₂ oxide", "family": "amorphous oxide semiconductors", "design": {"base": "Zn", "second": "Sn", "second_percent": 42, "third": null, "third_percent": 0, "fourth": null, "fourth_percent": 0}, "nominal_atomic_percent": {"O": 58.68, "Sn": 17.36, "Zn": 23.97}, "method": "One cell of this glass, which learned potentials quenched from the melt and DFT then relaxed. One cell's values scatter about the glass's. Springs kept the hot anions from pairing. So fast a quench leaves more disorder than a real glass has, and the composition may really crystallise or unmix. VASP then calculated the cells in r²SCAN+rVV10 at one k-point, without spin. A cell counts as relaxed if no force is over 0.15 eV/Å. A learned potential proposes how the ions follow a strain or a field, and directions in which it slides are pinned. That can leave one cell's modulus a fifth too high. The moduli are Voigt's averages, an upper bound. Neighbours are counted within 1.32 times the cation's usual distance to its three nearest anions, and their means are over the cations. The mean bond length averages each kind of bond's median. The formation energy is from the elements' crystals and molecules, whose runs had their own cutoff and k-meshes, with no correction. The electrons' responses are plain r²SCAN's. ε∞ is from our DFT code, by perturbation theory on a 3×3×3 mesh, with the cells as VASP had relaxed them. The ions' part of κ is VASP's, with Born charges from a finite field at one k-point. The spectrum is VASP's, of independent electrons on a 3×3×3 mesh, with the empty bands raised by HSE06's shift. Tauc's line is fitted where α is 30,000 to 200,000 per cm, and no gap is given where it ends well below the cells' lowest transitions. The index is at 633 nm, from our DFT code's ε∞, with that spectrum's dispersion.", "check_against_measurements": {"summary": "Against measurements on dense films and bulk glasses of oxides and oxynitrides, this method's mean error, and its root-mean-square error in a change, were: density 1% low and 5% (45 cases); Young's modulus 18% low and 21% (29 cases); index 1% high and 3% (34 cases); dielectric constant κ 3% low and 37% (76 cases); Tauc gap 13% low and 23% (31 cases, and 1 with no value). Over amorphous materials of all sorts, they were 1% high and 2% for 50 bond lengths, and 1% high and 13% for 53 coordination numbers. No formation energy or thermal conductivity was compared. Those cases had ε∞ from VASP's finite field at one k-point, so the index and κ with our DFT code's ε∞ haven't been compared with measurements.", "properties": {"density": {"bar": "met", "least_change_taken_as_resolved": "12%"}, "Young's modulus": {"bar": "missed, with an error in a change of 21% (23% among films), against a bar of 11% and 64% for predicting no change", "least_change_taken_as_resolved": "26%"}, "refractive index": {"bar": "missed, with an error in a change of 4.1% among films, against a bar of 3.5% and 19% for predicting no change", "least_change_taken_as_resolved": "7%"}, "dielectric constant κ": {"bar": "missed, with an error in a change of 37% (45% among films), against a bar of 15% and 90% for predicting no change", "least_change_taken_as_resolved": "57%"}, "mean bond length": {"bar": "missed, with an error in a change of 2.7% among films, against a bar of 2% and 22% for predicting no change", "least_change_taken_as_resolved": "4%"}, "mean coordination number": {"bar": "missed, with an error in a change of 13% (15% among films), against a bar of 10% and 69% for predicting no change", "least_change_taken_as_resolved": "17%"}}}, "atoms_in_the_cell": {"O": 58, "Sn": 17, "Zn": 24}, "density_g_per_cm3": 6.277, "youngs_modulus_gpa": 125.257, "mean_coordination": 4.976, "mean_bond_length_angstrom": 2.029, "formation_energy_ev_per_atom": -1.679, "static_dielectric_constant": 14.052, "refractive_index": 2.162, "bulk_modulus_gpa": 122.335, "shear_modulus_gpa": 47.112, "electronic_dielectric_constant": 4.392, "hse06_gap_between_levels_at_gamma_ev": 2.041, "failures": [], "structure_from_the_learned_potential": {"cubic_cell_side_angstrom": 10.629, "positions_angstrom": {"O": [[6.247, 4.59, 3.904], [9.244, 3.146, 0.026], [4.172, 7.824, 0.842], [1.597, 7.102, 1.984], [8.703, 9.114, 10.076], [1.369, 2.058, 2.825], [5.224, 4.312, 9.779], [4.047, 2.138, 1.139], [1.856, 2.393, 8.259], [6.428, 7.445, 2.718], [4.255, 7.111, 8.78], [7.721, 7.852, 5.124], [2.618, 5.313, 4.555], [0.123, 7.87, 4.808], [3.448, 9.835, 8.761], [9.863, 8.468, 2.103], [7.795, 5.048, 8.719], [1.217, 2.583, 0.32], [3.577, 4.309, 7.039], [6.39, 1.859, 3.049], [8.178, 3.444, 5.948], [4.506, 10.391, 3.335], [5.616, 2.53, 6.109], [5.195, 6.06, 5.96], [6.65, 6.678, 0.039], [9.44, 1.727, 7.838], [1.579, 5.951, 7.253], [5.301, 8.899, 5.815], [0.035, 0.387, 9.777], [6.84, 1.847, 9.701], [2.725, 8.065, 6.351], [6.86, 4.085, 1.35], [0.903, 2.816, 5.459], [0.651, 4.516, 2.197], [1.178, 10.381, 7.153], [7.083, 0.36, 5.146], [1.532, 9.974, 1.256], [4.354, 1.816, 8.654], [1.239, 7.935, 9.582], [1.747, 9.936, 4.251], [9.796, 5.408, 5.502], [4.011, 5.003, 1.674], [4.053, 7.866, 3.606], [8.982, 2.876, 3.282], [8.752, 5.929, 2.887], [5.678, 10.005, 0.167], [9.473, 0.841, 1.736], [9.802, 0.615, 4.667], [6.49, 10.532, 7.975], [3.661, 0.565, 5.805], [7.366, 9.842, 2.557], [2.487, 5.206, 9.89], [4.058, 2.922, 3.957], [0.017, 4.242, 8.39], [6.87, 8.014, 8.125], [9.736, 6.259, 10.544], [9.149, 9.366, 6.81], [9.642, 6.836, 7.961]], "Sn": [[7.151, 9.333, 6.482], [10.32, 2.751, 1.761], [5.22, 3.38, 2.279], [8.171, 7.094, 9.354], [8.193, 0.841, 3.397], [5.28, 1.175, 4.623], [2.902, 0.78, 7.692], [3.527, 9.278, 4.917], [7.298, 3.733, 10.079], [5.469, 9.064, 2.007], [4.816, 4.199, 5.379], [10.168, 9.853, 0.695], [8.368, 4.532, 4.286], [0.595, 6.088, 9.112], [4.642, 6.1, 10.484], [0.029, 2.398, 9.281], [3.568, 6.395, 7.083]], "Zn": [[6.169, 1.78, 7.764], [0.956, 8.583, 3.099], [5.823, 7.302, 4.606], [1.029, 6.258, 5.278], [9.631, 2.132, 5.963], [1.503, 3.892, 6.924], [7.373, 10.473, 9.765], [3.573, 3.601, 8.945], [9.026, 4.657, 7.265], [9.913, 10.441, 8.124], [2.352, 1.121, 1.397], [0.088, 9.657, 5.58], [4.977, 1.162, 10.401], [7.197, 5.98, 1.756], [9.32, 7.305, 6.089], [2.318, 8.3, 0.534], [1.737, 3.732, 3.863], [10.399, 6.321, 1.773], [1.941, 8.773, 8.046], [2.168, 4.286, 0.931], [3.118, 6.355, 2.919], [5.195, 8.95, 8.847], [8.296, 8.163, 3.246], [1.175, 1.123, 4.474]]}}, "structure_relaxed_by_dft": {"cubic_cell_side_angstrom": 10.61, "positions_angstrom": {"O": [[6.215, 4.588, 3.891], [9.229, 3.144, 0.033], [4.172, 7.814, 0.848], [1.603, 7.078, 1.97], [8.684, 9.095, 10.055], [1.364, 2.041, 2.831], [5.217, 4.305, 9.763], [4.047, 2.13, 1.125], [1.847, 2.386, 8.253], [6.417, 7.435, 2.714], [4.242, 7.11, 8.778], [7.709, 7.829, 5.116], [2.659, 5.281, 4.561], [0.128, 7.837, 4.78], [3.423, 9.814, 8.751], [9.852, 8.452, 2.098], [7.771, 5.043, 8.69], [1.223, 2.577, 0.324], [3.561, 4.303, 7.039], [6.38, 1.852, 3.033], [8.143, 3.428, 5.941], [4.493, 10.375, 3.319], [5.596, 2.549, 6.081], [5.19, 6.047, 5.961], [6.635, 6.674, 0.038], [9.402, 1.737, 7.834], [1.572, 5.958, 7.246], [5.283, 8.879, 5.815], [0.046, 0.386, 9.751], [6.835, 1.845, 9.681], [2.714, 8.055, 6.338], [6.854, 4.076, 1.346], [0.894, 2.815, 5.457], [0.655, 4.503, 2.213], [1.168, 10.372, 7.125], [7.061, 0.352, 5.13], [1.541, 9.954, 1.26], [4.358, 1.806, 8.616], [1.208, 7.939, 9.578], [1.74, 9.915, 4.244], [9.791, 5.375, 5.487], [4.002, 4.989, 1.667], [4.034, 7.844, 3.611], [8.952, 2.874, 3.27], [8.737, 5.92, 2.894], [5.664, 9.98, 0.152], [9.461, 0.832, 1.726], [9.782, 0.607, 4.655], [6.49, 10.524, 7.957], [3.641, 0.574, 5.786], [7.359, 9.825, 2.541], [2.48, 5.209, 9.879], [4.034, 2.907, 3.931], [0.02, 4.236, 8.388], [6.849, 7.994, 8.103], [9.707, 6.245, 10.535], [9.132, 9.345, 6.796], [9.627, 6.823, 7.947]], "Sn": [[7.136, 9.312, 6.472], [10.306, 2.739, 1.764], [5.215, 3.371, 2.268], [8.153, 7.088, 9.334], [8.178, 0.843, 3.385], [5.265, 1.181, 4.61], [2.894, 0.78, 7.675], [3.518, 9.263, 4.91], [7.291, 3.732, 10.057], [5.47, 9.058, 1.999], [4.754, 4.204, 5.353], [10.158, 9.828, 0.682], [8.335, 4.521, 4.282], [0.591, 6.079, 9.108], [4.63, 6.088, 10.472], [0.026, 2.396, 9.272], [3.567, 6.395, 7.081]], "Zn": [[6.182, 1.792, 7.723], [0.975, 8.572, 3.076], [5.809, 7.277, 4.597], [1.04, 6.239, 5.276], [9.607, 2.12, 5.956], [1.501, 3.893, 6.923], [7.369, 10.473, 9.748], [3.569, 3.583, 8.935], [9.017, 4.639, 7.25], [9.891, 10.424, 8.102], [2.368, 1.115, 1.413], [0.08, 9.624, 5.555], [4.974, 1.162, 10.359], [7.193, 5.972, 1.75], [9.313, 7.282, 6.078], [2.332, 8.292, 0.521], [1.723, 3.723, 3.856], [10.383, 6.309, 1.788], [1.909, 8.756, 8.029], [2.171, 4.27, 0.934], [3.12, 6.335, 2.909], [5.183, 8.945, 8.842], [8.294, 8.143, 3.244], [1.187, 1.118, 4.491]]}}, "run_times": ["r²SCAN response to a field in our DFT code, 4 runs (99 to 102 atoms): 29 to 34 s each on one H100."]}